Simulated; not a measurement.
{"formula": "La3Mg7Sn4", "space_group": "C2/m", "property": "orbital make-up of the electronic states", "method": {"name": "r²SCAN, with Löwdin's projections of the states", "program": "our DFT code", "known_error": "In our tests on 61 crystals, our DFT code and VASP agreed within 0.05 eV on a centre and 1 point on a share nine times in ten, but another choice of orbitals often changes a share by 10 to 60% of itself, and typically moves a centre by 0.1 eV, or by 0.3 for an early metal's d and 0.7 for a metal's p."}, "notes": ["Our DFT code projects the states on free atoms' orbitals, made orthogonal by Löwdin's method, and our own script averages over energy, so counts and shares are approximate.", "A shell's centre is the mean energy of the middle 80% of its filled states, over all its element's atoms, and its marks are the means around their 10% and 90% points. Its count includes its share of the bonds, so a formally empty shell has one too.", "Energies are from the Fermi level, and states are counted down to −12 eV, or −17 for La 5d, Sn 5s and Sn 5p. A shell may have gaps between its marks, so its centre is a mean and needn't be a level. Weight in a distant band can pull a mark far out, and the centre too.", "Densities of states are of both spins, and are converged to about 5%, except beside narrow peaks and in dips. Those at the Fermi level are averaged over about 0.1 eV, so beside a steep edge they take in its tail.", "The rest of the states lies in shells that aren't named, such as most elements' outer s, or in no orbital, as between the atoms. Most metals' empty p shells aren't projected on, so their neighbours' counts and shares take in part of that weight.", "The d shell of La is wide enough to take in part of the neighbours' states, so its weight in the filled states and at the Fermi level can be too high.", "The f shell of La is empty in the free atom, so its count is mixed in from other states, and its weight in the filled states and at the Fermi level depends much on the projection.", "These states are calculated without spin–orbit coupling, which would split Sn 5p."], "values": {"filled_shells": {"La 5d": {"electrons_per_atom": 2.5, "centre_eV": -1.93, "lower_mark_eV": -5.6, "upper_mark_eV": -0.4}, "La 4f": {"electrons_per_atom": 0.1, "centre_eV": -1.45, "lower_mark_eV": -3.7, "upper_mark_eV": -0.3}, "Sn 5s": {"electrons_per_atom": 1.6, "centre_eV": -7.85, "lower_mark_eV": -8.6, "upper_mark_eV": -4.8}, "Sn 5p": {"electrons_per_atom": 3.8, "centre_eV": -2.52, "lower_mark_eV": -4.4, "upper_mark_eV": -1.1}}, "states_at_the_fermi_level_per_eV_per_atom": 0.29, "mean_states_per_eV_per_atom_in_ranges_from_the_fermi_level": {"−1.5 to 0 eV": 0.39, "−0.3 to 0 eV": 0.28, "0 to 0.3 eV": 0.45, "0 to 1.5 eV": 0.87}, "shares_at_the_fermi_level_percent": {"La 5d": 60, "Sn 5p": 9, "La 4f": 4, "Sn 5s": 1, "the rest": 25}, "states_at_the_fermi_level_per_eV_per_atom_of_its_element": {"La 5d": 0.81, "La 4f": 0.06, "Sn 5s": 0.014, "Sn 5p": 0.095}}, "structure": {"cell": {"a": 17.538, "b": 4.681, "c": 10.891, "beta": 124.69}, "sites": [["La", "2a", 0, 0, 0], ["La", "4i", 0.3092, 0, 0.3056], ["Mg", "2c", 0, 0, 0.5], ["Mg", "4i", 0.1552, 0, 0.4317], ["Mg", "4i", 0.3201, 0, 0.9775], ["Mg", "4i", 0.4919, 0, 0.6899], ["Sn", "4i", 0.1191, 0, 0.8398], ["Sn", "4i", 0.3462, 0, 0.7357]], "relaxed_in": "r²SCAN", "starting_structure": "a calculated one from the Alexandria database"}, "ground_state": {"method": "r²SCAN", "program": "our DFT code", "energy_above_hull_meV_per_atom": 12, "magnetic_order": "none"}, "notes_on_the_results": {"notes": ["Within 1.5 eV of the Fermi level the density of states, per eV and atom and averaged over about 0.1 eV, is highest (3.29) at the upper end of that range. Within 1.5 eV of the Fermi level it is lowest (0.26) at −0.10 eV."]}, "run_times": {"this_property": ["Our DFT code, r²SCAN single point with density of states (14 atoms, 8×8×8 k-mesh, 15×15×15 k-mesh for the density of states): 8.7 min on 16 vCPUs (AMD EPYC)."]}}